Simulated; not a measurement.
{"formula": "NH4CaBr3", "space_group": "Pnma", "property": "relaxed structure and formation energy", "method": {"name": "r²SCAN+rVV10", "program": "dft", "known_error": "On molecular and organic crystals with hydrogen in our tests, none with a Hubbard U, it put 14 formation energies 0.1 eV per atom below their measured enthalpies, and made volumes 5% too small, on average. Its competing phases and elements may have used any of our builds. Put on one zero, their energies agreed within 0.13 meV per atom in nine of ten, but about one magnetic run in fifty ended in another state."}, "notes": ["The hull is built from a list of measured and predicted phases of these elements, in the same method. Most of those were relaxed by a learned potential and then loosely by DFT, which in a few left the potential's cell as it was.", "The formation energy leaves out zero-point energy, which matters with so much hydrogen, and in our tests those of compounds rich in N–H bonds lay 0.06 to 0.19 eV per atom below their measured enthalpies.", "A label such as H1 counts that element's sites, in the structure's order.", "The formation energy is relative to fcc Ca, N₂ molecules, H₂ molecules and solid Br₂.", "The gap in r²SCAN+rVV10 is typically 20 to 30% too narrow, by our tests."], "values": {"formation_energy_eV_per_atom": -1.171, "energy_above_hull_meV_per_atom": 0, "cohesive_energy_eV_per_atom": 3.48, "band_gap_eV": 4.89, "gap_is_direct": true, "least_direct_gap_eV": 4.89, "density_g_per_cm3": 3.06, "volume_Å3_per_atom": 17.95, "magnetic_order": "none", "dimensions_of_bonding": 1, "is_polar": false, "nearest_neighbours_Å": {"N–H": 1.02, "H–Br": 2.43, "Ca–Br": 2.82}, "neighbours": {"Ca": "6 Br at 2.82 to 2.92 Å [CaBr₆ octahedron, angles 84 to 97°]", "N": "4 H (1 at 1.02 and 3 at 1.03 Å)", "H1": "1 N at 1.02 Å, facing 1 Br at 2.81 Å (N–H···Br 123°)", "H2": "1 N at 1.03 Å, facing 1 Br at 2.64 Å (N–H···Br 150°)", "H3": "1 N at 1.03 Å, facing 1 Br at 2.43 Å (N–H···Br 157°)", "Br1": "1 H at 2.81 Å (bonded to another atom) and 3 Ca (1 at 2.91 and 2 at 2.92 Å)", "Br2": "1 H at 2.64 Å (bonded to another atom) and 2 Ca at 2.89 Å (Ca–Br–Ca 97°)", "Br3": "2 H at 2.43 Å (bonded to other atoms) and 1 Ca at 2.82 Å"}, "lowest_mixture_of_other_formulas": [{"formula": "NH4Br", "space_group": "P-43m", "share_of_atoms": 0.667, "formation_energy_eV_per_atom": -0.6, "structure_is_from": "the Materials Project"}, {"formula": "CaBr2", "space_group": "R-3m", "share_of_atoms": 0.333, "formation_energy_eV_per_atom": -2.298, "structure_is_from": "Alexandria"}], "energy_above_that_mixture_meV_per_atom": -5}, "structure": {"cell": {"a": 9.617, "b": 4.318, "c": 15.563}, "sites": [["Ca", "4c", 0.1682, 0.25, 0.0584], ["N", "4c", 0.4404, 0.25, 0.8221], ["H", "4c", 0.0289, 0.25, 0.7145], ["H", "4c", 0.4678, 0.25, 0.8858], ["H", "8d", 0.1188, 0.5587, 0.3071], ["Br", "4c", 0.0225, 0.25, 0.8948], ["Br", "4c", 0.1618, 0.25, 0.4942], ["Br", "4c", 0.2832, 0.25, 0.2248]], "relaxed_in": "r²SCAN+rVV10", "before_relaxation": {"source": "a calculated one from the Alexandria database", "space_group": "Pnma", "cell": {"a": 9.942, "b": 4.414, "c": 16.246}, "sites": [["Ca", "4c", 0.1625, 0.25, 0.0624], ["N", "4c", 0.4634, 0.25, 0.8142], ["H", "4c", 0.0473, 0.25, 0.7232], ["H", "4c", 0.495, 0.25, 0.8751], ["H", "8d", 0.0955, 0.5614, 0.3002], ["Br", "4c", 0.0287, 0.25, 0.9011], ["Br", "4c", 0.1643, 0.25, 0.5111], ["Br", "4c", 0.2523, 0.25, 0.2299]]}}, "notes_on_the_results": {"notes": ["DFT reaches this structure both by itself and after a learned potential has taken the relaxation's first steps. No distortion of lower symmetry was looked for, except any that an order of spins or orbitals brings, so the crystal may be unstable against one.", "Through its 6 Br, Ca shares edges with 4 Ca. That count leaves out N.", "The strongest bonds, judged by their lengths, form chains and separate NH₄ groups, and the shortest contact between those is H–Br at 2.43 Å. Between atoms other than H it is N–Br at 3.40 Å.", "The CaBr₂ in the mixture lies 7 meV per atom below a measured form, which is in space group Pnnm (COD 4031227).", "Another structure of this formula, one from Alexandria in space group P2_1, lies 2 meV per atom below the crystal, which counts as a tie, and has nearly the same volume.", "No moments survive from a start with parallel spins.", "The band gap is direct, at Γ."]}, "run_times": {"relaxation_and_ground_state": ["The learned potential PET-MAD, first guess at the structure, which DFT may not use (36 atoms): 17 s on 4 vCPUs (Intel Xeon).", "r²SCAN+rVV10 single point, 2 runs (36 atoms, 16 k-points, spin-polarised): 13 to 16 s each on 16 vCPUs (Intel Xeon).", "r²SCAN+rVV10 relaxation, 4 runs (36 atoms): from 8 s (8 k-points, 6 steps) to 18 s (12 k-points, 4 steps) on 16 vCPUs, summing to 54 s.", "r²SCAN+rVV10 single point with band energies, 2 runs (36 atoms, 16 k-points): 7 s (bands at 4 k-points) and 27 s (bands at 45 k-points) on 16 vCPUs (Intel Xeon).", "Together these used 32 vCPU-minutes."]}}